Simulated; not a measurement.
{"formula": "La3Ni4Si2", "space_group": "C2/m", "property": "optical response and colour of a metal", "method": {"name": "r²SCAN", "program": "dft", "known_error": "In our tests on 21 metals, its reflectance near 633 nm missed the measured one by 4 percentage points in the median, but by 19 to 28 in copper, TiN and AuAl₂, and in an earlier test by 38 in VN."}, "notes": ["The spectrum is that of independent particles, without local fields or spin–orbit coupling. The free electrons' damping isn't calculated, but taken as 0.1 eV. The transitions between bands are smeared by 0.1 eV, and their lifetimes, which would smooth peaks and dips, are left out.", "A reflectance is a flat surface's at normal incidence, and the colour is that of its mirror reflection in daylight. They and ε are means over polarisations. The film is free-standing and has that mean ε, and the sunlight is AM1.5G. The sphere is far smaller than the wavelength, and a value for a range is a mean over photon energy.", "r²SCAN misplaces the f levels of La, so the transitions from or to them are unreliable.", "The lowest plasmon is taken as the first energy at which ε₁ rises through zero with an ε₂ under 2, or under 5 if that zero is sharp. The strongest peak of energy loss can lie far higher. Over 8 eV ε₁ often grazes zero, so the plasmon can be many eV wide, and another zero could have counted. Its energy hasn't been tested against measurement."], "structure": {"cell": {"a": 11.318, "b": 4.048, "c": 8.342, "beta": 112.25}, "sites": [["La", "2a", 0, 0, 0], ["La", "4i", 0.3737, 0, 0.3046], ["Ni", "4i", 0.1696, 0, 0.4386], ["Ni", "4i", 0.2782, 0, 0.9347], ["Si", "4i", 0.3453, 0, 0.6963]], "relaxed_in": "r²SCAN", "starting_structure": "a calculated one from the Alexandria database"}, "values": {"unscreened_plasma_energy_of_free_electrons_eV": 2.7, "least_unscreened_plasma_energy_over_polarisations_eV": 1.82, "polarisation_of_plasmon_and_onset": "in the direction in which the crystal conducts best", "lowest_plasmon_eV": 13.24, "interband_onset_eV": null, "reflectance_percent": {"450 nm": 50, "550 nm": 50, "633 nm": 53, "650 nm": 54}, "permittivity_at_633_nm": {"ε1": -0.68, "ε2": 17}, "interband_ε2": {"0.5 eV": 67, "0.75 eV": 46, "1 eV": 36, "1.25 eV": 27, "1.5 eV": 21, "2 eV": 17, "3 eV": 12, "5 eV": 7.3}, "plasmonic_quality_−ε1/ε2_at_633_nm": 0.04, "colour_CIELAB": {"L*": 77, "a*": 1, "b*": 1, "C*": 1}, "sunlight_absorbed_by_an_opaque_piece_percent": 44, "daylight_through_a_10_nm_film_percent": 27, "width_of_hyperbolic_range_eV": 0.0, "absorption_of_a_small_sphere_in_water_um2_per_um3": {"400 to 700 nm": 17, "700 to 1350 nm": 5.8}, "mean_interband_ε2_from_800_to_2500_nm": 37}, "ground_state": {"method": "r²SCAN", "program": "dft", "energy_above_hull_meV_per_atom": 37, "magnetic_order": "none"}, "notes_on_the_results": {"notes": ["The free electrons' plasma energy is 2.70 eV (3.1 along b, 3.0 along c and 1.8 perpendicular to the bc plane). The plasmon is given for light polarised in the direction in which the crystal conducts best. That polarisation's ε₁ first rises through zero at 0.92 eV, but with an ε₂ of 45 that is too damped to count as a plasmon. The lowest zero that is sharp, or has little loss, is the plasmon at 13.24 eV.", "For light polarised in the direction in which the crystal conducts best, the ε₂ of the transitions between bands is already over 1 at 0.3 eV, the lowest energy that is looked at, so no onset is given. A clear window, in which it stays under 1 just above the plasmon, is looked for only where the plasmon lies under 5 eV.", "At 633 nm, by axis, ε is −5.5 + 16i along b, −2.8 + 19i at 9° from c and 6.2 + 18i nearly perpendicular to the bc plane. Depending on the polarisation, the reflectance runs from 47 to 58%, a contrast of 10 points by the unrounded values.", "The absorption of a small sphere of it in water has no strong, clear peak between 0.5 and 5 eV, but rises to 69 μm² per μm³ by 5 eV. The sphere's plasmon needs ε₁ near −3.5 and a small ε₂.", "From 1.20 eV to 3.49 eV, ε₁ is negative for one polarisation and positive for another, and that is the widest of several such stretches. But to count as hyperbolic it has to be larger in size than ε₂ in both, and no such range is 0.05 eV wide. Within that stretch it comes nearest at 1.52 eV, where ε is −9.5 + 24i along b and 6.3 + 16i at 43° from a."]}, "run_times": {"this_property": ["r²SCAN single point with independent-particle optics (9 atoms, 392 k-points, 196-point k-mesh for the optics, 166 bands, k·p interpolation between the k-points): 48 s on 16 vCPUs (AMD EPYC)."]}}